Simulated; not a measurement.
{"formula": "Rb2Zn3BeF12", "space_group": "R-3m", "property": "magnetic ground state among collinear orders", "method": {"name": "r²SCAN", "program": "dft", "known_error": "On oxides and halides that come out as metals without a U in our tests, it told rightly whether a magnet has a net moment or is an antiferromagnet in 25 of 44, and gave moments to 32 of 38 that have no magnetic order. Its competing phases and elements may have used any of our builds. Put on one zero, their energies agreed within 0.13 meV per atom in nine of ten, but about one magnetic run in fifty ended in another state."}, "notes": ["The moments are spins alone, and a site's is that within a sphere whose radius is about 0.4 of its atom's shortest bond.", "A label such as F1 counts that element's sites, in the structure's order.", "Without a U, r²SCAN can turn an insulating oxide or halide with moments into a metal.", "r²SCAN can give a metal moments that are too large, or that the real one lacks, and can choose the wrong order."], "caution": "Some of these results are doubtful; see the notes after them.", "values": {"magnetic_order": "ferromagnetic", "kind_of_order_is_decided_in_this_method": true, "net_moment_μB_per_formula_unit": 2.0, "magnetisation_T": 0.095, "site_moments_μB": {"Zn": 0.21, "F1": 0.12, "F2": 0.11}, "spin_polarisation_at_fermi_level_percent": -100, "whole_band_gap_of_the_insulating_spin_eV": 6.64, "list_of_orders": [{"order": "parallel spins", "energy_meV_per_magnetic_atom": 0}, {"order": "spins opposed in none of the Zn–Zn pairs at 3.58 Å and all at 5.90 Å", "energy_meV_per_magnetic_atom": 19.1}, {"order": "spins opposed in 1/3 of the Zn–Zn pairs at 3.58 Å and 1/3 at 5.90 Å (0.2 μB on only 2/3 of the Zn)", "energy_meV_per_magnetic_atom": 26}, {"order": "no moments", "energy_meV_per_magnetic_atom": 50}]}, "structure": {"cell": {"a": 7.159, "c": 16.577}, "sites": [["Rb", "6c", 0, 0, 0.365], ["Zn", "9d", 0.5, 0, 0.5], ["Be", "3a", 0, 0, 0], ["F", "18h", 0.1178, 0.8822, 0.9429], ["F", "18h", 0.1312, 0.8688, 0.1997]], "relaxed_in": "r²SCAN", "starting_structure": "a calculated one from the Alexandria database"}, "ground_state": {"method": "r²SCAN", "program": "dft", "energy_above_hull_meV_per_atom": 59}, "notes_on_the_results": {"notes": ["By their coarse meshes of k-points, the list's energies can be several meV off.", "The polarisation is averaged over about 0.1 eV, and is negative since it favours the minority spin.", "This is the lowest state found from seven collinear starts. The list's distances and energies, per Zn, are from rougher runs with fewer k-points, on the structure relaxed from parallel spins. With the two compared states relaxed and with the full k-points, the best other state lies 18.8 meV per Zn higher.", "The ground state's Fermi level lies about 0.4 eV below a gap of about 6.0 eV, with 2 holes between them for every 18 atoms. It is a half-metal, with its gap in the majority spin."]}}